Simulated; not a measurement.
{"step": "HfCp2(NH)Cl2* → HfCp2Cl2* + NH*", "abbreviations": {"Cp": "cyclopentadienyl, C5H5"}, "face": "HfN(100)", "about": "Part of a network of reactions for the thermal atomic layer deposition of HfN on itself. The slab was cut from the crystal at rev-vdW-DF2's lattice (a = 4.529 Å), and is 6.9 Å thick, with its lowest 50% of atoms held and Hf and N outermost. In rev-vdW-DF2 it had the lowest surface energy of 6 endings with the film's own formula, of 6 low-index faces that aren't polar, each in its smallest cell. In rev-vdW-DF2's tests of this slab with Cl, CO and an adatom, a finer k-mesh than the energies' moved an energy of adsorption by up to 0.02 eV (1.1%), a wider cell (where the site was the same) by 0.01 eV (0.6%), and more held layers by 0.07 eV (3.0%), where the percentages are of those energies' mean size. Its low work function can bring the program's warning of density in the vacuum, but 7.5 Å more vacuum moved the energies of NH₃, NH₂ and Br by at most 0.001 eV (0.1% of their binding). Vibrations are taken on a rigid slab, so by the reduced mass the stretch of a bond to one of its N, other than H's, can be a quarter or more too low.", "method": "Plane-wave PAW DFT in our DFT code. rev-vdW-DF2 made the structures and vibrations, from starts that learned potentials proposed, and r²SCAN+rVV10, optB88-vdW and RPBE are single points on those structures. optB88-vdW is close kin to rev-vdW-DF2, so their agreement shows little, and RPBE has no dispersion, so it binds large fragments too weakly. A star marks what is adsorbed. Each fragment is alone in its cell on a clean face, where a film that grows is crowded and rough. Energies are electronic, with no zero-point energy unless they say so. The slab is Hf60N60, with its lowest 60 atoms held, in a cell of 1.54 nm² by 27.5 Å, with a dipole correction. Its k-mesh is 2×2 shifted for structures and 3×3 shifted for energies, which are extrapolated from a Gaussian smearing of 0.2 eV. Each energy had a search for lower electronic states. rev-vdW-DF2's also tested for a magnet, and the other methods have spin only where it found one. Wavenumbers are with the slab held still, so by the reduced mass the stretch of a bond to one of its atoms is too low, by up to about half where that atom is much the lighter. Reactants and products are each at their lowest found, and apart, from runs that aren't among those timed here. For a metal complex that any cycle doses, a whole silane, H2, O2, O3 and N2O, that is only among the forms in which it lands from the gas. Atoms count as bonded within 1.22 times the sum of their covalent radii plus 0.1 Å, and hollows of different stacking aren't told apart.", "search": "The learned potential PET-MAD began 18 scans and 40 guesses with the bonds half made, and refined the lowest, which it also tried at 24 other places. Another learned potential climbed from 32 copies of the lowest tops. DFT tried 1 of the lowest paths, and a lower one may exist. Moves between sites and conformers are taken to be faster than the step. One calculator jumped between all these structures, which is the likely cause of any warning on its trajectory's energy.", "known_errors": ["Against 15 barriers of small molecules on Ru, Rh, Ir and NiAl, derived from measurements (three are those of functionals that match molecular beams, one of them RPBE), the mean absolute error was 0.41 eV (46% of the mean size) in rev-vdW-DF2, 0.50 (55%) in r²SCAN+rVV10, 0.35 (39%) in optB88-vdW and 0.16 (18%) in RPBE. On average rev-vdW-DF2 put the 7 from the gas 0.56 eV (77%) too low, the 5 splittings on the surface 0.29 eV (31%) too low and the 3 recombinations 0.28 eV (22%) too high. In rev-vdW-DF2, 29 differences between them of over 0.2 eV (0.87 on average) were 58% off, and 86% had the right sign. So rev-vdW-DF2 missed our pass mark (0.2 eV and 25%, with differences under 50% off and 85% right in sign). RPBE met it. Trends between faces are barely tested. No measured case had a halogen, a precursor or a large ligand, or was on Mo or a silicide.", "In all 26 whole reactions that were checked against tabulated enthalpies (of metal halides, carbonyls and RuO₄), all four methods put the way from the gaseous precursor to the film too far uphill, by a mean 1.6 to 1.9 eV a molecule (47% to 57% of the mean size). Their spread doesn't show this error, and how it's shared among the steps is unknown.", "A random 162 steps were searched again on PET-MAD alone, about three times as hard and from another seed. In rev-vdW-DF2 its top was over 0.1 eV lower (about 14% of a typical barrier) in 24, and that much higher in 11. Only 10 of the lower ones were converged saddles that lead to the products, and those were at most 0.5 eV lower.", "As a test of the program alone, VASP made r²SCAN+rVV10 single points on the same structures for 1099 steps of smaller fragments without spin. Its barriers differed from our DFT code's by a mean 0.004 eV (0.6% of their mean size), and by at most 0.03."], "outcome": "On the lowest proposed path DFT couldn't converge this step's saddle, so the barrier is only an estimate, which may be too high or too low. The top is no stationary point: DFT relaxed it with its reacting coordinates held where PET-MAD's path was highest, and with springs on any other bond within the adsorbate that was about to part. Its distances from the slab were held too, as a first relaxation slid away from that point or was otherwise unsound. ", "reaction_energy_eV": {"r²SCAN+rVV10": 1.35, "RPBE": 0.63, "signs": "agree"}, "in_rev-vdW-DF2": {"apart": {"HfCp2(NH)Cl2*": "Hf to 1 Hf; C to 1 Hf (×2); Cl to 1 Hf (×2); N to 1 Hf", "HfCp2Cl2*": "Cl to 1 Hf (×2)", "NH*": "N to 1 Hf"}, "at_the_top": {"bonds_to_the_slab_Å": {"C8–Hf(s)": [2.49], "H9–Hf(s)": [2.21], "Cl22–Hf(s)": [2.56], "Cl23–Hf(s)": [2.68], "N24–Hf(s)": [1.88]}, "own_bonds_Å": {"Hf1–C4": 2.59, "C2–C4": 1.42, "Hf1–C6": 2.45, "C4–C6": 1.43, "C6–C8": 1.45, "C2–C10": 1.39, "C8–C10": 1.43, "Hf1–C12": 2.49, "Hf1–C14": 2.4, "C12–C14": 1.42, "Hf1–C16": 2.38, "C14–C16": 1.44, "Hf1–C18": 2.45, "C16–C18": 1.43, "Hf1–C20": 2.5, "C12–C20": 1.41, "C18–C20": 1.42, "Hf1–Cl22": 2.54, "Hf1–Cl23": 2.49}, "bader_charge_e": -1.83, "bader_charges_e": {"Hf1": 1.97, "C2": -0.04, "C4": -0.18, "C6": -0.27, "C8": -0.27, "C10": -0.04, "C12": -0.12, "C14": -0.18, "C16": -0.21, "C18": -0.16, "C20": -0.14, "Cl22": -0.72, "Cl23": -0.71}, "work_function_eV": {"with_it": 2.85}, "d_band_centre_of_the_bonded_atoms_when_clean_eV": 1.44, "moment_of_the_cell_μB": 0.82, "largest_move_of_a_slab_atom_Å": 0.56}}, "notes": ["HfCp2Cl2* is taken as it lands from the gas, with no full bond from its Hf to the slab. A form with one may be much lower, and may be the one in which it lands on another face.", "Whatever has over nine atoms other than H is in a wider cell than the rest. Each energy is taken against its own cell's clean slab."], "run_times": ["a search for a fragment's poses with the learned potential PET-MAD (145 atoms): 1,604 s on 16 vCPUs (Intel Xeon).", "a search for a step's saddles with the learned potential PET-MAD (145 atoms): 2,833 s on 16 vCPUs (AMD EPYC).", "a run of our DFT code that needed more memory, 2 runs (120 to 145 atoms): 345 to 24,176 s each on 16 vCPUs (AMD EPYC, Intel Xeon).", "rev-vdW-DF2 search for a saddle and its ends in our DFT code, with the learned potential PET-MAD choosing the steps (145 atoms): 17,561 s on 32 vCPUs (AMD EPYC).", "rev-vdW-DF2 relaxation of a slab in our DFT code (120 atoms): 125 s on 16 vCPUs (AMD EPYC).", "rev-vdW-DF2 single point on a slab in our DFT code, with a search for lower electronic states, 2 runs (120 to 145 atoms): 614 to 1,102 s each on 32 vCPUs (AMD EPYC, Intel Xeon).", "r²SCAN+rVV10 single point on a slab in our DFT code, with a search for lower electronic states (120 atoms): 994 s on 16 vCPUs (Intel Xeon).", "optB88-vdW single point on a slab in our DFT code, with a search for lower electronic states (120 atoms): 323 s on 16 vCPUs (Intel Xeon).", "RPBE single point on a slab in our DFT code, with a search for lower electronic states (120 atoms): 226 s on 16 vCPUs (Intel Xeon).", "rev-vdW-DF2 single point on a slab in our DFT code, with a search for lower electronic states (120 atoms): 122 s on 16 vCPUs (AMD EPYC).", "searches for saddles and their ends with a learned potential, and not DFT (145 atoms): 16 s on one shared H100.", "rev-vdW-DF2 relaxation of a held top in our DFT code, with the learned potential PET-MAD choosing the steps, 2 runs (145 atoms): 410 to 630 s each on 16 vCPUs (AMD EPYC, Intel Xeon).", "rev-vdW-DF2 search for a saddle and its ends in our DFT code, with the learned potential PET-MAD choosing the steps (145 atoms): 34,913 s on 16 vCPUs (Intel Xeon).", "r²SCAN+rVV10 single point on a slab in our DFT code, with a search for lower electronic states (145 atoms): 1,716 s on 32 vCPUs (Intel Xeon).", "optB88-vdW single point on a slab in our DFT code, with a search for lower electronic states (145 atoms): 557 s on 32 vCPUs (AMD EPYC).", "RPBE single point on a slab in our DFT code, with a search for lower electronic states (145 atoms): 684 s on 32 vCPUs (Intel Xeon).", "rev-vdW-DF2 force constants of an adsorbate by finite differences in our DFT code, 5 runs (145 atoms): 3,379 to 4,139 s each on 16 vCPUs (Intel Xeon)."]}